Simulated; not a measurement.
{"formula": "Ba3CaP2N6", "space_group": "P-3m1", "property": "elastic stiffness", "method": {"name": "r²SCAN, from the stresses under strains of about 1% with the atoms relaxed, at 0 K", "program": "dft", "known_error": "In our tests of r²SCAN on semiconductors and insulators without moments, the bulk modulus was typically 6% from the measured one (167 crystals), and the shear modulus 4%, mostly too high (57)."}, "notes": ["The constants are the independent ones, in Voigt's notation, with x along a and y in the plane of a and b."], "values": {"bulk_modulus_GPa": null, "shear_modulus_GPa": null, "young_modulus_GPa": null, "poisson_ratio": null, "elastically_stable": false, "elastic_constants_GPa": {"C11": 168, "C12": 55.4, "C13": 40.6, "C33": 84.4, "C44": -26.7, "C14": -7.4}, "density_g_per_cm3": 4.47}, "structure": {"cell": {"a": 6.016, "c": 7.091}, "sites": [["Ba", "1a", 0, 0, 0], ["Ba", "2d", "1/3", "2/3", 0.2985], ["Ca", "1b", 0, 0, 0.5], ["P", "2d", "1/3", "2/3", 0.7315], ["N", "6i", 0.182, 0.818, 0.7205]], "relaxed_in": "r²SCAN", "starting_structure": "a calculated one from the Alexandria database"}, "ground_state": {"method": "r²SCAN", "program": "dft", "energy_above_hull_meV_per_atom": 61, "magnetic_order": "none"}, "notes_on_the_results": {"notes": ["The crystal is mechanically unstable, and has no moduli: the strain ε₄ lowers its energy.", "The remaining notes are on the crystal's structure and ground state.", "At its size, the gap in r²SCAN is typically 20 to 40% too narrow, by our tests, and can be under half the real one."]}, "run_times": {"this_property": ["r²SCAN relaxation in a fixed cell for the elastic constants, 5 runs (12 atoms, 288 k-points): from 10 s (4 steps) to 22 s (6 steps) on 16 vCPUs (AMD EPYC), summing to 90 s.", "r²SCAN single point for the elastic constants (12 atoms, 288 k-points): 14 s on 4 vCPUs (AMD EPYC).", "Together these used 25 vCPU-minutes."]}}